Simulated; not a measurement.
{"formula": "SrCeS2F", "space_group": "P4/nmm", "property": "relaxed structure and formation energy", "method": {"name": "r²SCAN", "program": "dft", "known_error": "On compounds other than oxides and halides in our tests, it missed measured formation enthalpies by 0.06 eV per atom and volumes by 1.6% on average."}, "notes": ["A learned potential took the relaxation's first steps, and DFT finished it. No distortion of lower symmetry was looked for, except any that an order of spins or orbitals brings, so the crystal may be unstable against one.", "The hull is built from a list of measured and predicted phases of these elements, in the same method. Most of those were relaxed by a learned potential and then loosely by DFT, which in a few left the potential's cell as it was.", "The states at the Fermi level are averaged over about 0.1 eV.", "A label such as S1 counts that element's sites, in the structure's order.", "Our list of phases has no other structure of this formula, so none was compared.", "r²SCAN leaves the 4f electron of trivalent Ce at the Fermi level, which can make an insulator a metal. A partly filled 4f shell has several states in r²SCAN, and a calculation can end in one that is up to 0.1 eV per atom above the lowest.", "r²SCAN can give a metal moments that are too large, or that the real one lacks, and can choose the wrong order.", "The moment on Ce is the spin alone, without the orbital moment, which opposes the spin and is usually larger."], "caution": "Some of these results are doubtful; see the notes after them.", "values": {"formation_energy_eV_per_atom": -2.91, "energy_above_hull_meV_per_atom": 91, "cohesive_energy_eV_per_atom": 5.42, "band_gap_eV": 0.0, "states_at_fermi_level_per_eV_per_atom": 0.31, "unenhanced_sommerfeld_coefficient_mJ_per_K2_per_mol_of_atoms": 0.73, "density_g_per_cm3": 4.38, "volume_Å3_per_atom": 23.57, "magnetic_order": "antiferromagnetic", "kind_of_order_is_decided_in_this_method": false, "net_moment_μB_per_formula_unit": 0.0, "dimensions_of_bonding": 3, "is_polar": false, "nearest_neighbours_Å": {"Sr–F": 2.48, "Ce–S": 2.57}, "neighbours": {"Sr": "4 F at 2.48 Å and 4 S at 3.18 Å", "Ce": "6 S (1 at 2.57, 4 at 2.92 and 1 at 3.05 Å) [CeS₆ octahedron, uneven bonds, angles 82 to 98°]", "S1": "5 Ce (4 at 2.92 and 1 at 3.05 Å)", "S2": "1 Ce at 2.57 Å and 4 Sr at 3.18 Å", "F": "4 Sr at 2.48 Å"}, "lowest_mixture_of_other_formulas": [{"formula": "CeSF", "space_group": "P4/nmm", "share_of_atoms": 0.6, "formation_energy_eV_per_atom": -3.359, "structure_is_from": "the Materials Project"}, {"formula": "SrS", "space_group": "Fm-3m", "share_of_atoms": 0.4, "formation_energy_eV_per_atom": -2.464, "structure_is_from": "the Materials Project"}], "energy_above_that_mixture_meV_per_atom": 91}, "structure": {"origin_choice": 2, "cell": {"a": 4.091, "c": 14.081}, "sites": [["Sr", "2c", 0.25, 0.25, 0.0997], ["Ce", "2c", 0.25, 0.25, 0.6237], ["S", "2c", 0.25, 0.25, 0.4068], ["S", "2c", 0.25, 0.25, 0.8065], ["F", "2a", 0.75, 0.25, 0]], "relaxed_in": "r²SCAN", "before_relaxation": {"source": "a calculated one from the Alexandria database", "space_group": "P4/nmm", "origin_choice": 2, "cell": {"a": 4.054, "c": 14.069}, "sites": [["Sr", "2c", 0.25, 0.25, 0.1037], ["Ce", "2c", 0.25, 0.25, 0.6176], ["S", "2c", 0.25, 0.25, 0.4062], ["S", "2c", 0.25, 0.25, 0.8006], ["F", "2a", 0.75, 0.25, 0]]}}, "notes_on_the_results": {"notes": ["Through its 4 S and 4 F, Sr shares faces with 4 Sr, edges with 4 Sr, and corners with 4 Sr and 4 Ce. Through its 6 S, Ce shares edges with 8 Ce, and corners with 4 Sr and 4 Ce (Ce–S–Ce 163°).", "The formation energy is relative to fcc Sr (ferromagnetic in r²SCAN, unlike the real metal; the moments lower that metal by about 8 meV per Sr atom), fcc Ce, orthorhombic S₈ and F₂ molecules.", "The magnetic order is undecided, since the lowest states are too close to rank with confidence."]}, "run_times": {"relaxation_and_ground_state": ["The learned potential PET-MAD, first guess at the structure, which DFT may not use (10 atoms): 15 s on 4 vCPUs (AMD EPYC).", "r²SCAN single point, 14 runs (10 atoms): from 14 s (50 k-points, spin-polarised) to 72 s (72 k-points, spin-polarised, light settings) on 4 vCPUs (AMD EPYC), summing to 8.1 min.", "r²SCAN single point, 7 runs (spin-polarised): from 13 s (20 atoms, 98 k-points, light settings) to 34 s (10 atoms, 392 k-points) on 16 vCPUs (AMD EPYC), summing to 2.5 min.", "r²SCAN relaxation, 2 runs (10 atoms, spin-polarised): 33 s (243 k-points, 7 steps) and 84 s (196 k-points, 8 steps) on 16 vCPUs (AMD EPYC).", "r²SCAN single point with band energies (10 atoms, 392 k-points, bands at 111 k-points, spin-polarised): 47 s on 16 vCPUs (AMD EPYC).", "Together these used 2.0 vCPU-hours."]}}